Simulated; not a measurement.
{"formula": "CoCu14In", "space_group": "Amm2", "property": "magnetic ground state among collinear orders", "method": {"name": "r²SCAN", "program": "dft", "known_error": "On metals of V to Ni other than oxides and halides in our tests, it told rightly whether a magnet has a net moment or is an antiferromagnet in 82 of 96, made strong magnets' net moments 14% too large on average, and gave moments to 13 of 22 that have no magnetic order. Its competing phases and elements may have used any of our builds. Put on one zero, their energies agreed within 0.13 meV per atom in nine of ten, but about one magnetic run in fifty ended in another state."}, "notes": ["The moments are spins alone, and a site's is that within a sphere whose radius is about 0.4 of its atom's shortest bond.", "r²SCAN puts the magnetic metals Cr, Fe and Co too low in energy beside many of their compounds, so one that has been made can seem unstable, most of all where that element is among its competing phases.", "Plain r²SCAN's moments in the antiferromagnetic metals that we tested were about right where the measured ones are large, but 1 to 2 μB too high where those are about 2 μB or less. Plain r²SCAN also gives moments, small or large, to many metals that have no magnetic order."], "caution": "Some of these results are doubtful; see the notes after them.", "values": {"magnetic_order": "antiferromagnetic", "kind_of_order_is_decided_in_this_method": true, "net_moment_μB_per_formula_unit": 0.0, "site_moments_μB": {"Co": [1.61, -1.61]}, "list_of_orders": [{"order": "the ground state's order (spins opposed in none of the Co–Co pairs at 5.14 Å and all at 8.42 Å)", "energy_meV_per_magnetic_atom": -12.5}, {"order": "spins opposed in 2/3 of the Co–Co pairs at 5.14 Å and all at 8.42 Å", "energy_meV_per_magnetic_atom": -7.0}, {"order": "spins opposed in 2/3 of the Co–Co pairs at 5.14 Å and none at 8.42 Å", "energy_meV_per_magnetic_atom": -1.5}, {"order": "parallel spins", "energy_meV_per_magnetic_atom": 0}]}, "structure": {"cell": {"a": 8.409, "b": 5.149, "c": 8.887}, "sites": [["Co", "2a", 0, 0, 0], ["Cu", "2b", 0.5, 0, 0.1584], ["Cu", "2b", 0.5, 0, 0.6579], ["Cu", "4c", 0.2507, 0, 0.8253], ["Cu", "4c", 0.2575, 0, 0.3217], ["Cu", "4d", 0, 0.2495, 0.246], ["Cu", "4e", 0.5, 0.2505, 0.4074], ["Cu", "8f", 0.2586, 0.2438, 0.0763], ["In", "2a", 0, 0, 0.4962]], "relaxed_in": "r²SCAN", "starting_structure": "a guess, made by putting other elements into a known structure and scaling its cell"}, "ground_state": {"method": "r²SCAN", "program": "dft", "energy_above_hull_meV_per_atom": 70}, "notes_on_the_results": {"notes": ["By their coarse meshes of k-points, the list's energies can be several meV off.", "Spins are parallel out to 5.14 Å, and opposed in all of the Co–Co pairs at 8.41 Å and in none at 8.89 Å. The spins form alternating (100) layers, 8.4 Å apart.", "This is the lowest state found from seven collinear starts. The list's distances and energies, per Co, are from rougher runs with fewer k-points, on the structure relaxed from parallel spins. With the two compared states relaxed and with the full k-points, this state lies 11.1 meV per Co below parallel spins. The list leaves out further states, from +6.8 up."]}}